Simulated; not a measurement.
{"formula": "C10H8ClCuN2S", "space_group": "P-1", "property": "band gap", "method": {"name": "HSE06, without phonons or spin–orbit coupling, but for the values that name the coupling", "program": "dft", "known_error": "In our tests on 80 compounds of Cu or Ag, HSE06 missed the measured gap by 0.35 eV on average, and was usually too narrow."}, "notes": ["Coordinates of k are in the reciprocal axes of the conventional cell.", "The remaining notes are on the crystal's structure and ground state.", "r²SCAN binds monovalent Cu in halides too weakly against divalent Cu and the metal, by 0.3 to 0.5 eV for each Cu atom in our tests against measurement. So it makes the real CuCl, CuBr and CuI unstable, and halides with less Cu too stable."], "values": {"band_gap_eV": 2.38, "gap_type": "indirect", "valence_top_at": "zone-boundary point k = (0.5, 0, 0)", "conduction_bottom_at": "Γ", "least_direct_gap_eV": 2.44, "least_direct_gap_at": "Γ", "band_gap_with_spin_orbit_eV": 2.36}, "structure": {"cell": {"a": 7.583, "b": 8.58, "c": 9.324, "alpha": 70.62, "beta": 69.68, "gamma": 63.66}, "sites": [["N", "2i", 0.0454, 0.2314, 0.1683], ["N", "2i", 0.2124, 0.7221, 0.6021], ["H", "2i", 0.0952, 0.4651, 0.6188], ["H", "2i", 0.1803, 0.6166, 0.1715], ["H", "2i", 0.2748, 0.1931, 0.9696], ["H", "2i", 0.3607, 0.8841, 0.2203], ["H", "2i", 0.38, 0.43, 0.9667], ["H", "2i", 0.3534, 0.6642, 0.7781], ["H", "2i", 0.357, 0.1385, 0.6903], ["H", "2i", 0.3588, 0.2486, 0.4027], ["Cu", "2i", 0.0086, 0.9793, 0.8335], ["C", "2i", 0.0094, 0.5363, 0.7128], ["C", "2i", 0.0512, 0.6749, 0.7191], ["C", "2i", 0.1458, 0.5067, 0.1715], ["C", "2i", 0.1996, 0.7913, 0.4474], ["C", "2i", 0.197, 0.2734, 0.0576], ["C", "2i", 0.2524, 0.4071, 0.0564], ["C", "2i", 0.3658, 0.8339, 0.3424], ["C", "2i", 0.3663, 0.7111, 0.6536], ["C", "2i", 0.4774, 0.2409, 0.4469], ["C", "2i", 0.4776, 0.1796, 0.6066], ["S", "2i", 0.0117, 0.1703, 0.6058], ["Cl", "2i", 0.2673, 0.9031, 0.9519]], "relaxed_in": "r²SCAN+rVV10", "starting_structure": "a measured one from the Crystallography Open Database"}, "ground_state": {"method": "r²SCAN+rVV10", "program": "dft", "energy_above_hull_meV_per_atom": 254, "band_gap_eV": 1.34, "magnetic_order": "none"}, "notes_on_the_results": {"notes": ["The gap with spin–orbit coupling is HSE06's, less the 0.02 eV that the coupling takes from the gap in r²SCAN on this structure.", "The remaining notes are on the crystal's structure and ground state.", "Its volume ends 6% smaller than in the measured structure from which it began. The calculation leaves out thermal and zero-point expansion."]}, "run_times": {"this_property": ["HSE06 single point with band energies (46 atoms, 36 k-points, bands at 6 k-points): 47 s on 32 vCPUs (AMD EPYC).", "r²SCAN single point, 2 runs (46 atoms): 10 s (3×3×3 k-mesh) and 22 s (100 k-points) on 16 vCPUs (AMD EPYC).", "r²SCAN single point with band energies, 2 runs (46 atoms, 3×3×3 k-mesh): 13 s (bands at 30 k-points) and 28 s (bands at 93 k-points) on 16 vCPUs (AMD EPYC).", "r²SCAN+SOC single point with band energies (46 atoms, 3×3×3 k-mesh, with a search for the band edges over many further k-points): 39 s on 16 vCPUs (AMD EPYC).", "Together these used 55 vCPU-minutes.", "Of these, the runs added for a study of the band edges with spin–orbit coupling (methods run: r²SCAN, r²SCAN+SOC) used 30 vCPU-minutes.", "A calculation may also rest on runs that weren't added for it."]}}